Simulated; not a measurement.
{"formula": "ZrTi2Au", "space_group": "Ama2", "property": "relaxed structure and formation energy", "method": {"name": "r²SCAN", "program": "our DFT code", "known_error": "On alloys and other crystals with few anions or none in our tests, it missed measured formation enthalpies by 0.05 eV per atom and volumes by 1.5% on average. Its competing phases and elements may have used any of our builds. Put on one zero, their energies agreed within 0.13 meV per atom in nine of ten, but about one magnetic run in fifty ended in another state."}, "notes": ["A learned potential took the relaxation's first steps, and DFT finished it. No distortion of lower symmetry was looked for, except any that an order of spins or orbitals brings, so the crystal may be unstable against one.", "The values with spin–orbit coupling rest on a further run, with no atom moved and the spins started along c. All the others leave it out. In our tests on six compounds, our DFT code and VASP differed by 0.01 eV per atom on average in the coupling's effect on the formation energy.", "The hull is built from a list of measured and predicted phases of these elements, in the same method. Most of those were relaxed by a learned potential and then loosely by DFT, which in a few left the potential's cell as it was.", "In our tests the cohesive energies of 22 transition metals missed by 0.4 eV per atom on average, and a compound carries its elements' errors in proportion.", "The states at the Fermi level are averaged over about 0.1 eV.", "A label such as Ti1 counts that element's sites, in the structure's order.", "The formation energy is relative to ω-Zr (lower in r²SCAN than its usual form), ω-Ti (lower in r²SCAN than its usual form) and fcc Au.", "Our list of phases has no other structure of this formula, so none was compared."], "caution": "Some of these results are doubtful; see the notes after them.", "values": {"formation_energy_eV_per_atom": -0.351, "energy_above_hull_meV_per_atom": 32, "cohesive_energy_eV_per_atom": 4.97, "band_gap_eV": 0.0, "states_at_fermi_level_per_eV_per_atom": 0.7, "unenhanced_sommerfeld_coefficient_mJ_per_K2_per_mol_of_atoms": 1.66, "density_g_per_cm3": 8.83, "volume_Å3_per_atom": 18.06, "magnetic_order": "antiferromagnetic", "kind_of_order_is_decided_in_this_method": true, "net_moment_μB_per_formula_unit": 0.0, "formation_energy_with_spin_orbit_eV_per_atom": -0.385, "band_gap_with_spin_orbit_eV": 0.0, "states_at_fermi_level_with_spin_orbit_per_eV_per_atom": 0.7, "dimensions_of_bonding": 3, "is_polar": true, "nearest_neighbours_Å": {"Zr–Ti": 2.59, "Ti–Ti": 2.64, "Ti–Au": 2.89}, "neighbours": {"Zr": "8 Ti (2 at 2.59 to 2.64 and 6 at 3.16 to 3.26 Å), 4 Au (1 at 2.90, 2 at 2.94 and 1 at 2.97 Å) and 2 Zr at 3.28 Å", "Ti1": "6 Ti (2 at 2.64, 2 at 3.13 and 2 at 3.26 Å), 4 Au (2 at 2.89 and 2 at 2.97 Å) and 4 Zr (2 at 3.16 and 2 at 3.26 Å)", "Ti2": "4 Zr (1 at 2.59, 1 at 2.64 and 2 at 3.23 Å), 4 Au (1 at 2.89 and 3 at 2.95 Å) and 6 Ti (2 at 3.13, 2 at 3.19 and 2 at 3.26 Å)", "Au": "8 Ti (3 at 2.89, 3 at 2.95 and 2 at 2.97 Å) and 4 Zr (1 at 2.90, 2 at 2.94 and 1 at 2.97 Å) [icosahedron]"}, "lowest_mixture_of_other_formulas": [{"formula": "Ti3Au", "space_group": "Pm-3n", "share_of_atoms": 0.667, "formation_energy_eV_per_atom": -0.387, "structure_is_from": "the Materials Project"}, {"formula": "Zr3Au", "space_group": "Pm-3n", "share_of_atoms": 0.333, "formation_energy_eV_per_atom": -0.375, "structure_is_from": "the Materials Project"}], "energy_above_that_mixture_meV_per_atom": 32}, "structure": {"cell": {"a": 5.285, "b": 7.41, "c": 7.379}, "sites": [["Zr", "4b", 0.25, 0.1309, 0], ["Ti", "4a", 0, 0, 0.3826], ["Ti", "4b", 0.25, 0.3793, 0.2473], ["Au", "4b", 0.25, 0.2494, 0.6248]], "relaxed_in": "r²SCAN", "before_relaxation": {"source": "a calculated one from the Open Quantum Materials Database", "space_group": "Ama2", "cell": {"a": 5.228, "b": 7.414, "c": 7.4}, "sites": [["Zr", "4b", 0.25, 0.1292, 0], ["Ti", "4a", 0, 0, 0.3806], ["Ti", "4b", 0.25, 0.3771, 0.2476], ["Au", "4b", 0.25, 0.246, 0.6253]]}}, "notes_on_the_results": {"notes": ["DFT often gives a metal weak moments that the real one lacks, so this one's may not be real."]}, "run_times": {"relaxation_and_ground_state": ["The learned potential PET-MAD, first guess at the structure, which DFT may not use (8 atoms): 13 s on 4 vCPUs (Intel Xeon).", "Our DFT code, r²SCAN single point, 8 runs (8 atoms): from 11 s (240 k-points, light settings) to 26 s (240 k-points, spin-polarised, light settings) on 4 vCPUs (AMD EPYC), summing to 2.8 min.", "Our DFT code, r²SCAN single point, 6 runs (spin-polarised): from 15 s (8 atoms, 240 k-points, light settings) to 53 s (16 atoms, 300 k-points) on 16 vCPUs (AMD EPYC), summing to 2.9 min.", "Our DFT code, r²SCAN relaxation, 6 runs: from 10 s (8 atoms, 250 k-points, 5 steps) to 47 s (16 atoms, 128 k-points, spin-polarised, 5 steps) on 16 vCPUs (AMD EPYC), summing to 2.7 min.", "Our DFT code, r²SCAN single point with band energies (16 atoms, 300 k-points, bands at 170 k-points, spin-polarised): 98 s on 16 vCPUs (AMD EPYC).", "Our DFT code, r²SCAN single point with density of states (16 atoms, 64 k-points, 512-point k-mesh for the density of states, spin-polarised): 38 s on 16 vCPUs (AMD EPYC).", "Our DFT code, r²SCAN+SOC single point with density of states (16 atoms, 64 k-points, 512-point k-mesh for the density of states): 1.7 min on 16 vCPUs (AMD EPYC).", "Together these used 2.7 vCPU-hours."]}}